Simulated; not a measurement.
{"formula": "NH6AsO4", "space_group": "I-42d", "property": "electric field gradients and quadrupole couplings", "method": {"name": "r²SCAN", "program": "dft", "known_error": "In our tests on 74 crystals, 83 quadrupole couplings of various elements lay typically 10% from the measured ones, and within 25% four times in five, though small ones can be far off."}, "notes": ["The gradients are for atoms at rest. Vzz is the tensor's principal value of largest size. A coupling is the size of eQVzz/h, for the isotope's tabulated quadrupole moment Q (Stone, IAEA, INDC(NDS)-0833, 2021). A site's number counts its element's sites in the structure's order.", "Our tests had no ²H, and no ¹⁴N in a molecule. Where water or a CH₃, NH₃ or NH₄ group turns, a measured coupling is an average, and can be far smaller.", "The remaining notes are on the crystal's structure and ground state.", "The gap in r²SCAN is typically 20 to 30% too narrow, by our tests."], "caution": "The crystal's structure or ground state is in some doubt; see the notes after the results.", "values": {"sites": {"N": {"Vzz_1e21_V_per_m2": -0.14, "asymmetry": 0.0, "isotope": "14N", "quadrupole_coupling_size_MHz": 0.069, "highest_NQR_line_MHz": 0.052}, "H1": {"Vzz_1e21_V_per_m2": 0.45, "asymmetry": 0.31, "isotope": "2H", "quadrupole_coupling_size_MHz": 0.031, "highest_NQR_line_MHz": 0.026}, "H2": {"Vzz_1e21_V_per_m2": 2.82, "asymmetry": 0.02, "isotope": "2H", "quadrupole_coupling_size_MHz": 0.195, "highest_NQR_line_MHz": 0.147}, "As": {"Vzz_1e21_V_per_m2": 1.76, "asymmetry": 0.0, "Vzz_axis": "along c", "isotope": "75As", "quadrupole_coupling_size_MHz": 13.2, "highest_NQR_line_MHz": 6.61}, "O": {"Vzz_1e21_V_per_m2": 12.6, "asymmetry": 0.5, "isotope": "17O", "quadrupole_coupling_size_MHz": 7.78, "highest_NQR_line_MHz": 2.23}}}, "structure": {"cell": {"a": 7.583, "c": 7.798}, "sites": [["N", "4a", 0, 0, 0], ["H", "8d", 0.3451, 0.25, 0.125], ["H", "16e", 0.0194, 0.6104, 0.3245], ["As", "4b", 0, 0, 0.5], ["O", "16e", 0.0916, 0.6604, 0.8718]], "relaxed_in": "r²SCAN", "starting_structure": "a calculated one from the Materials Project"}, "ground_state": {"method": "r²SCAN", "program": "dft", "energy_above_hull_meV_per_atom": 34, "magnetic_order": "none"}, "notes_on_the_results": {"notes": ["By Löwdin's projections, As's p orbital along the axis of Vzz holds 0.67 electrons, and the two across it 0.65 each on average. These counts move charge from anions to cations, so they compare only between sites with like neighbours, and to about 0.03 electron. In our tests an imbalance of under 0.2 electron followed the gradient poorly.", "The remaining notes are on the crystal's structure and ground state.", "Learned potentials relaxed some other structures of this formula and put them higher, and DFT didn't calculate them, so one may still be lower."]}, "run_times": {"this_property": ["r²SCAN single point with electric field gradients (24 atoms, 192 k-points): 13 s on 4 vCPUs (AMD EPYC).", "r²SCAN single point (24 atoms, 192 k-points): 20 s on 4 vCPUs (AMD EPYC).", "Together these used 2.2 vCPU-minutes."]}}